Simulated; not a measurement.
{"material": "amorphous Si₀.₇Nd₀.₃O₁.₈₅ on 4H-SiC", "family": "amorphous insulators on GaN and silicon carbide", "design": {"channel": "4H-SiC", "host": "Si", "guest": "Nd", "share": 0.3, "nitrogen": 0}, "what": "one periodic stack of amorphous Si₀.₇Nd₀.₃O₁.₈₅ and 4H-SiC(0001), with two interfaces", "formula": "Nd10C120H24O75Si144", "method": "Quenched from the melt with the learned potential PET-MAD, and partly relaxed in r²SCAN (our DFT code) with the channel's inner planes held. The barriers use this stack's line-up, HSE06 edges for the channel, and dielectric-dependent PBE0 edges for the vibrating glass. The channel is two mirrored halves, whose backs are capped with hydrogen and face each other across a gap.", "check_against_measurements": {"summary": "Barriers for holes were compared with 18 photoemission values from three groups, mostly of simple oxides on GaN. A change of insulator within one group's values was 0.63 eV off, against 1.03 eV for predicting no change, but among the metal oxides alone it was hardly better than predicting no change. Barriers for electrons failed the same check (1.6 eV off, no better than no change), and oxynitrides, the interface's own dipole and the other properties are unchecked.", "properties": {"barrier for holes": {"bar": "missed, with an error in a change of 0.63 eV, where 0.5 was allowed and predicting no change gives 1.03", "least_change_taken_as_resolved": "0.65 eV"}}, "failed": {"barrier for electrons": "an error in a change of 1.63 eV, against a bar of 0.50 and 1.60 for predicting no change"}}, "known_limit": "Against 12 measured cases on GaN and SiC, ten of this method's conduction edges were within about 0.8 eV, as often high as low. MgO's was about 3 eV too low, and that of an oxide of Al and Ti 1.5 eV too high. So a change in the barrier for electrons between insulators was no better than predicting none. Where our DFT code holds a lanthanide's 4f shell in the core, it uses pslibrary's PAW files with an added f projector. That projector was set by agreement with VASP, so a repeat in VASP isn't wholly independent.", "caveats": ["The learned potential treated Nd as La. DFT has Nd with its 4f shell in the core, so the edges leave out any 4f levels.", "By our own rule, a cell is partly crystallised if its cations' strongest Bragg peak is over half a perfect crystal's. Glassy ones have 0.15 to 0.4 of it, and some lie between.", "The hybrid's gaps of these glasses can miss those of real films by about 2 eV either way. Silica's is 9.9 eV against a measured 8.9 (Afanas'ev and Stesmans, 2000), and MgO's barriers on GaN are 2.3 eV for holes and 0.1 for electrons, against a measured 1.2 and 2.8 (Supardan and colleagues, 2019)."], "against_photoemission": "This very pair wasn't compared. In the check's SiO₂ on 4H-SiC, the insulator's conduction edge over the channel's valence edge is 0.13 eV above one group's measured value, and the barrier for holes is 0.88 eV above one group's measured value. This design may miss by another amount.", "quench_ps": 13.8, "partly_crystallised": false, "strongest_bragg_peak_of_the_cations": 0.246, "barriers_ev": {"electrons": 1.949, "holes": 2.708}, "r2scan_gap_at_one_k_point_ev": 2.38, "largest_force_left_ev_angstrom": 0.114, "structure_from_learned_potential": {"lattice_angstrom": [[9.228, 5.328, 0.0], [-9.228, 5.328, 0.0], [0.0, 0.0, 44.887]], "sites_fractional": [["Si", 0.9978, 0.4982, 0.6095], ["Si", 0.1611, 0.8249, 0.6129], ["Si", 0.9995, 0.9997, 0.6102], ["Si", 0.1604, 0.3296, 0.6085], ["Si", 0.3326, 0.6612, 0.6096], ["Si", 0.3285, 0.1758, 0.6128], ["Si", 0.5035, 0.5037, 0.6117], ["Si", 0.6656, 0.8344, 0.612], ["Si", 0.4989, 0.0019, 0.6108], ["Si", 0.6648, 0.334, 0.6082], ["Si", 0.8318, 0.6679, 0.6116], ["Si", 0.8306, 0.1671, 0.6096], ["C", 0.1665, 0.6652, 0.5966], ["C", 0.3281, 0.0007, 0.6006], ["C", 0.1644, 0.1659, 0.5954], ["C", 0.3326, 0.4963, 0.5963], ["C", 0.498, 0.8337, 0.5975], ["C", 0.498, 0.3341, 0.5968], ["C", 0.6671, 0.6702, 0.5968], ["C", 0.8314, 0.0002, 0.5971], ["C", 0.6636, 0.1659, 0.5952], ["C", 0.832, 0.5009, 0.5964], ["C", 0.0005, 0.8315, 0.5971], ["C", 0.9961, 0.3327, 0.5957], ["Si", 0.1665, 0.6668, 0.5544], ["Si", 0.3317, 0.0002, 0.5557], ["Si", 0.1668, 0.1664, 0.5541], ["Si", 0.3337, 0.4993, 0.5543], ["Si", 0.5001, 0.8336, 0.5548], ["Si", 0.499, 0.3334, 0.5546], ["Si", 0.6669, 0.6677, 0.5548], ["Si", 0.8327, 0.9996, 0.5547], ["Si", 0.6661, 0.1663, 0.5538], ["Si", 0.8331, 0.5005, 0.5543], ["Si", 0.0003, 0.8327, 0.5549], ["Si", 0.9991, 0.3331, 0.5539], ["C", 0.1667, 0.5, 0.5405], ["C", 0.3333, 0.8333, 0.5405], ["C", 0.1667, 1.0, 0.5405], ["C", 0.3333, 0.3333, 0.5405], ["C", 0.5, 0.6667, 0.5405], ["C", 0.5, 0.1667, 0.5405], ["C", 0.6667, 0.5, 0.5405], ["C", 0.8333, 0.8333, 0.5405], ["C", 0.6667, 1.0, 0.5405], ["C", 0.8333, 0.3333, 0.5405], ["C", 0.0, 0.6667, 0.5405], ["C", 0.0, 0.1667, 0.5405], ["Si", 0.1667, 0.5, 0.4983], ["Si", 0.3333, 0.8333, 0.4983], ["Si", 0.1667, 1.0, 0.4983], ["Si", 0.3333, 0.3333, 0.4983], ["Si", 0.5, 0.6667, 0.4983], ["Si", 0.5, 0.1667, 0.4983], ["Si", 0.6667, 0.5, 0.4983], ["Si", 0.8333, 0.8333, 0.4983], ["Si", 0.6667, 1.0, 0.4983], ["Si", 0.8333, 0.3333, 0.4983], ["Si", 0.0, 0.6667, 0.4983], ["Si", 0.0, 0.1667, 0.4983], ["C", 0.1667, 0.6667, 0.4843], ["C", 0.3333, 0.0, 0.4843], ["C", 0.1667, 0.1667, 0.4843], ["C", 0.3333, 0.5, 0.4843], ["C", 0.5, 0.8333, 0.4843], ["C", 0.5, 0.3333, 0.4843], ["C", 0.6667, 0.6667, 0.4843], ["C", 0.8333, 0.0, 0.4843], ["C", 0.6667, 0.1667, 0.4843], ["C", 0.8333, 0.5, 0.4843], ["C", 0.0, 0.8333, 0.4843], ["C", 0.0, 0.3333, 0.4843], ["Si", 0.1667, 0.6667, 0.4422], ["Si", 0.3333, 0.0, 0.4422], ["Si", 0.1667, 0.1667, 0.4422], ["Si", 0.3333, 0.5, 0.4422], ["Si", 0.5, 0.8333, 0.4422], ["Si", 0.5, 0.3333, 0.4422], ["Si", 0.6667, 0.6667, 0.4422], ["Si", 0.8333, 0.0, 0.4422], ["Si", 0.6667, 0.1667, 0.4422], ["Si", 0.8333, 0.5, 0.4422], ["Si", 0.0, 0.8333, 0.4422], ["Si", 0.0, 0.3333, 0.4422], ["C", 1.0, 0.5, 0.4283], ["C", 0.1667, 0.8333, 0.4283], ["C", 0.0, 0.0, 0.4283], ["C", 0.1667, 0.3333, 0.4283], ["C", 0.3333, 0.6667, 0.4283], ["C", 0.3333, 0.1667, 0.4283], ["C", 0.5, 0.5, 0.4283], ["C", 0.6667, 0.8333, 0.4283], ["C", 0.5, 1.0, 0.4283], ["C", 0.6667, 0.3333, 0.4283], ["C", 0.8333, 0.6667, 0.4283], ["C", 0.8333, 0.1667, 0.4283], ["Si", 1.0, 0.5, 0.3861], ["Si", 0.1667, 0.8333, 0.3861], ["Si", 0.0, 0.0, 0.3861], ["Si", 0.1667, 0.3333, 0.3861], ["Si", 0.3333, 0.6667, 0.3861], ["Si", 0.3333, 0.1667, 0.3861], ["Si", 0.5, 0.5, 0.3861], ["Si", 0.6667, 0.8333, 0.3861], ["Si", 0.5, 1.0, 0.3861], ["Si", 0.6667, 0.3333, 0.3861], ["Si", 0.8333, 0.6667, 0.3861], ["Si", 0.8333, 0.1667, 0.3861], ["C", 0.1667, 0.6667, 0.3721], ["C", 0.3333, 0.0, 0.3721], ["C", 0.1667, 0.1667, 0.3721], ["C", 0.3333, 0.5, 0.3721], ["C", 0.5, 0.8333, 0.3721], ["C", 0.5, 0.3333, 0.3721], ["C", 0.6667, 0.6667, 0.3721], ["C", 0.8333, 0.0, 0.3721], ["C", 0.6667, 0.1667, 0.3721], ["C", 0.8333, 0.5, 0.3721], ["C", 0.0, 0.8333, 0.3721], ["C", 0.0, 0.3333, 0.3721], ["H", 0.1667, 0.6667, 0.3483], ["H", 0.3333, 0.0, 0.3483], ["H", 0.1667, 0.1667, 0.3483], ["H", 0.3333, 0.5, 0.3483], ["H", 0.5, 0.8333, 0.3483], ["H", 0.5, 0.3333, 0.3483], ["H", 0.6667, 0.6667, 0.3483], ["H", 0.8333, 0.0, 0.3483], ["H", 0.6667, 0.1667, 0.3483], ["H", 0.8333, 0.5, 0.3483], ["H", 0.0, 0.8333, 0.3483], ["H", 0.0, 0.3333, 0.3483], ["Si", 0.0025, 0.5028, 0.0017], ["Si", 0.1682, 0.8334, 0.0027], ["Si", 0.0132, 0.0071, 0.9996], ["Si", 0.1686, 0.3389, 0.003], ["Si", 0.3378, 0.6711, 0.0038], ["Si", 0.3379, 0.1676, 0.0027], ["Si", 0.4951, 0.4986, 0.9994], ["Si", 0.6707, 0.8357, 0.9989], ["Si", 0.5005, 0.0007, 0.998], ["Si", 0.6678, 0.3381, 0.9984], ["Si", 0.8348, 0.6693, 0.9988], ["Si", 0.8366, 0.1709, 0.9986], ["C", 0.168, 0.6676, 0.0164], ["C", 0.3355, 0.9995, 0.0148], ["C", 0.1719, 0.1723, 0.0152], ["C", 0.3359, 0.5034, 0.0157], ["C", 0.5061, 0.8383, 0.014], ["C", 0.5033, 0.3368, 0.0139], ["C", 0.6652, 0.666, 0.0126], ["C", 0.8404, 0.004, 0.0119], ["C", 0.6682, 0.1696, 0.012], ["C", 0.8344, 0.5016, 0.0133], ["C", 0.002, 0.8364, 0.014], ["C", 0.9994, 0.3348, 0.0145], ["Si", 0.1665, 0.6667, 0.0574], ["Si", 0.334, 0.9996, 0.0566], ["Si", 0.1671, 0.1671, 0.0568], ["Si", 0.3343, 0.5006, 0.0571], ["Si", 0.5017, 0.8349, 0.0561], ["Si", 0.5012, 0.3345, 0.0561], ["Si", 0.666, 0.6663, 0.0554], ["Si", 0.8346, 0.0007, 0.0553], ["Si", 0.6669, 0.1673, 0.0552], ["Si", 0.833, 0.5, 0.0558], ["Si", 1.0, 0.8339, 0.0562], ["Si", 0.9991, 0.3332, 0.0565], ["C", 0.1667, 0.5, 0.07], ["C", 0.3333, 0.8333, 0.07], ["C", 0.1667, 1.0, 0.07], ["C", 0.3333, 0.3333, 0.07], ["C", 0.5, 0.6667, 0.07], ["C", 0.5, 0.1667, 0.07], ["C", 0.6667, 0.5, 0.07], ["C", 0.8333, 0.8333, 0.07], ["C", 0.6667, 1.0, 0.07], ["C", 0.8333, 0.3333, 0.07], ["C", 0.0, 0.6667, 0.07], ["C", 0.0, 0.1667, 0.07], ["Si", 0.1667, 0.5, 0.1122], ["Si", 0.3333, 0.8333, 0.1122], ["Si", 0.1667, 1.0, 0.1122], ["Si", 0.3333, 0.3333, 0.1122], ["Si", 0.5, 0.6667, 0.1122], ["Si", 0.5, 0.1667, 0.1122], ["Si", 0.6667, 0.5, 0.1122], ["Si", 0.8333, 0.8333, 0.1122], ["Si", 0.6667, 1.0, 0.1122], ["Si", 0.8333, 0.3333, 0.1122], ["Si", 0.0, 0.6667, 0.1122], ["Si", 0.0, 0.1667, 0.1122], ["C", 0.1667, 0.6667, 0.1262], ["C", 0.3333, 0.0, 0.1262], ["C", 0.1667, 0.1667, 0.1262], ["C", 0.3333, 0.5, 0.1262], ["C", 0.5, 0.8333, 0.1262], ["C", 0.5, 0.3333, 0.1262], ["C", 0.6667, 0.6667, 0.1262], ["C", 0.8333, 0.0, 0.1262], ["C", 0.6667, 0.1667, 0.1262], ["C", 0.8333, 0.5, 0.1262], ["C", 0.0, 0.8333, 0.1262], ["C", 0.0, 0.3333, 0.1262], ["Si", 0.1667, 0.6667, 0.1683], ["Si", 0.3333, 0.0, 0.1683], ["Si", 0.1667, 0.1667, 0.1683], ["Si", 0.3333, 0.5, 0.1683], ["Si", 0.5, 0.8333, 0.1683], ["Si", 0.5, 0.3333, 0.1683], ["Si", 0.6667, 0.6667, 0.1683], ["Si", 0.8333, 0.0, 0.1683], ["Si", 0.6667, 0.1667, 0.1683], ["Si", 0.8333, 0.5, 0.1683], ["Si", 0.0, 0.8333, 0.1683], ["Si", 0.0, 0.3333, 0.1683], ["C", 1.0, 0.5, 0.1822], ["C", 0.1667, 0.8333, 0.1822], ["C", 0.0, 0.0, 0.1822], ["C", 0.1667, 0.3333, 0.1822], ["C", 0.3333, 0.6667, 0.1822], ["C", 0.3333, 0.1667, 0.1822], ["C", 0.5, 0.5, 0.1822], ["C", 0.6667, 0.8333, 0.1822], ["C", 0.5, 1.0, 0.1822], ["C", 0.6667, 0.3333, 0.1822], ["C", 0.8333, 0.6667, 0.1822], ["C", 0.8333, 0.1667, 0.1822], ["Si", 1.0, 0.5, 0.2244], ["Si", 0.1667, 0.8333, 0.2244], ["Si", 0.0, 0.0, 0.2244], ["Si", 0.1667, 0.3333, 0.2244], ["Si", 0.3333, 0.6667, 0.2244], ["Si", 0.3333, 0.1667, 0.2244], ["Si", 0.5, 0.5, 0.2244], ["Si", 0.6667, 0.8333, 0.2244], ["Si", 0.5, 1.0, 0.2244], ["Si", 0.6667, 0.3333, 0.2244], ["Si", 0.8333, 0.6667, 0.2244], ["Si", 0.8333, 0.1667, 0.2244], ["C", 0.1667, 0.6667, 0.2384], ["C", 0.3333, 0.0, 0.2384], ["C", 0.1667, 0.1667, 0.2384], ["C", 0.3333, 0.5, 0.2384], ["C", 0.5, 0.8333, 0.2384], ["C", 0.5, 0.3333, 0.2384], ["C", 0.6667, 0.6667, 0.2384], ["C", 0.8333, 0.0, 0.2384], ["C", 0.6667, 0.1667, 0.2384], ["C", 0.8333, 0.5, 0.2384], ["C", 0.0, 0.8333, 0.2384], ["C", 0.0, 0.3333, 0.2384], ["H", 0.1667, 0.6667, 0.2623], ["H", 0.3333, 0.0, 0.2623], ["H", 0.1667, 0.1667, 0.2623], ["H", 0.3333, 0.5, 0.2623], ["H", 0.5, 0.8333, 0.2623], ["H", 0.5, 0.3333, 0.2623], ["H", 0.6667, 0.6667, 0.2623], ["H", 0.8333, 0.0, 0.2623], ["H", 0.6667, 0.1667, 0.2623], ["H", 0.8333, 0.5, 0.2623], ["H", 0.0, 0.8333, 0.2623], ["H", 0.0, 0.3333, 0.2623], ["O", 0.151, 0.0098, 0.8374], ["Si", 0.6449, 0.8208, 0.6844], ["Si", 0.6587, 0.3515, 0.9258], ["Si", 0.2085, 0.1059, 0.943], ["Nd", 0.9978, 0.8817, 0.686], ["Nd", 0.9548, 0.4586, 0.7381], ["O", 0.6738, 0.8409, 0.9628], ["Nd", 0.7135, 0.2987, 0.8549], ["O", 0.1678, 0.8093, 0.9657], ["O", 0.8238, 0.208, 0.7391], ["O", 0.3543, 0.5956, 0.8061], ["Si", 0.0774, 0.6311, 0.6701], ["O", 0.4759, 0.4595, 0.88], ["O", 0.9137, 0.2804, 0.8512], ["O", 0.5989, 0.3665, 0.7827], ["O", 0.8114, 0.1757, 0.6461], ["O", 0.1955, 0.6907, 0.919], ["O", 0.3053, 0.9268, 0.8625], ["O", 0.5372, 0.0189, 0.7361], ["O", 0.1732, 0.3529, 0.9669], ["Si", 0.5938, 0.4659, 0.7548], ["O", 0.4575, 0.4773, 0.9628], ["O", 0.3253, 0.1651, 0.7809], ["O", 0.1874, 0.6011, 0.6917], ["O", 0.0169, 0.7664, 0.872], ["O", 0.3311, 0.6459, 0.6455], ["O", 0.5235, 0.0295, 0.6475], ["O", 0.3037, 0.5188, 0.9197], ["O", 0.8363, 0.6672, 0.6474], ["O", 0.3195, 0.2101, 0.649], ["Nd", 0.2143, 0.2402, 0.7445], ["O", 0.8821, 0.9173, 0.9184], ["O", 0.8875, 0.9191, 0.8272], ["Nd", 0.4405, 0.9771, 0.9121], ["O", 0.8396, 0.6739, 0.9635], ["O", 0.5161, 0.2346, 0.908], ["Nd", 0.4695, 0.876, 0.8379], ["O", 0.1237, 0.4034, 0.758], ["O", 0.835, 0.6564, 0.8126], ["O", 0.0055, 0.0031, 0.6456], ["O", 0.742, 0.7557, 0.697], ["O", 0.4771, 0.7123, 0.6947], ["O", 0.5216, 0.0794, 0.7937], ["Si", 0.6686, 0.1769, 0.6583], ["Si", 0.4746, 0.2126, 0.7966], ["Si", 0.046, 0.0164, 0.811], ["O", 0.0288, 0.5241, 0.9647], ["O", 0.9639, 0.6221, 0.6949], ["Si", 0.3286, 0.5904, 0.6792], ["O", 0.3955, 0.74, 0.8814], ["O", 0.8498, 0.1864, 0.9621], ["O", 0.124, 0.493, 0.8777], ["O", 0.7437, 0.5192, 0.7373], ["O", 0.6246, 0.7388, 0.8184], ["O", 0.6169, 0.7084, 0.9124], ["Si", 0.5087, 0.6792, 0.7902], ["O", 0.4612, 0.3782, 0.7321], ["O", 0.1193, 0.746, 0.8215], ["Si", 0.0382, 0.3125, 0.8752], ["O", 0.4902, 0.2396, 0.8325], ["O", 0.1403, 0.3133, 0.6445], ["Si", 0.8269, 0.1801, 0.9264], ["O", 0.5177, 0.5106, 0.6472], ["Si", 0.1783, 0.6673, 0.9548], ["Si", 0.1429, 0.8572, 0.8495], ["Si", 0.3066, 0.4105, 0.9436], ["Nd", 0.6689, 0.5093, 0.6844], ["Si", 0.6245, 0.5885, 0.8909], ["O", 0.1396, 0.9379, 0.7297], ["O", 0.2936, 0.8765, 0.7681], ["Si", 0.973, 0.6402, 0.8015], ["O", 0.9747, 0.2365, 0.9076], ["O", 0.0597, 0.0249, 0.9635], ["Nd", 0.9737, 0.7716, 0.9211], ["O", 0.3219, 0.6709, 0.9672], ["O", 0.5639, 0.597, 0.7685], ["O", 0.5188, 0.8371, 0.7793], ["O", 0.1443, 0.1582, 0.6951], ["O", 0.059, 0.9227, 0.7842], ["O", 0.6611, 0.8411, 0.6484], ["O", 0.6613, 0.3503, 0.9617], ["Si", 0.7738, 0.7479, 0.8306], ["O", 0.212, 0.0048, 0.9171], ["O", 0.7729, 0.2944, 0.9154], ["Si", 0.6922, 0.1018, 0.7187], ["Si", 0.2262, 0.2706, 0.6686], ["O", 0.6653, 0.3203, 0.6455], ["Si", 0.7216, 0.8664, 0.928], ["Si", 0.1388, 0.8687, 0.7607], ["O", 0.0761, 0.1683, 0.7989], ["Si", 0.4673, 0.952, 0.7674], ["O", 0.4918, 0.997, 0.9623], ["O", 0.5989, 0.0673, 0.8657], ["O", 0.7349, 0.6819, 0.864], ["O", 0.0272, 0.691, 0.7667], ["O", 0.7136, 0.5113, 0.9091], ["O", 0.3402, 0.16, 0.9665], ["Nd", 0.3237, 0.2167, 0.872], ["O", 0.0036, 0.5006, 0.6461], ["O", 0.7015, 0.0095, 0.9187], ["O", 0.1471, 0.7886, 0.6508], ["O", 0.1522, 0.2762, 0.8606], ["Nd", 0.1142, 0.3992, 0.8084], ["O", 0.9325, 0.4741, 0.8023], ["O", 0.7054, 0.9786, 0.7002], ["Si", 0.2611, 0.6076, 0.897], ["O", 0.6736, 0.2056, 0.6937], ["O", 0.2566, 0.2593, 0.9254], ["O", 0.3059, 0.4304, 0.6869]]}, "structure_after_r2scan": {"lattice_angstrom": [[9.228, 5.328, 0.0], [-9.228, 5.328, 0.0], [0.0, 0.0, 44.887]], "sites_fractional": [["Si", 0.9983, 0.4983, 0.6096], ["Si", 0.1612, 0.8249, 0.6128], ["Si", 0.9993, 0.9991, 0.6102], ["Si", 0.1602, 0.3287, 0.6087], ["Si", 0.3329, 0.6609, 0.6096], ["Si", 0.328, 0.1751, 0.6126], ["Si", 0.5045, 0.5029, 0.6119], ["Si", 0.6655, 0.8344, 0.6119], ["Si", 0.4984, 0.0014, 0.6105], ["Si", 0.6647, 0.3337, 0.6084], ["Si", 0.8328, 0.6681, 0.6114], ["Si", 0.8304, 0.1669, 0.6097], ["C", 0.1669, 0.6652, 0.5967], ["C", 0.3278, 0.0004, 0.6005], ["C", 0.164, 0.1654, 0.5953], ["C", 0.3329, 0.4959, 0.5965], ["C", 0.4978, 0.8334, 0.5974], ["C", 0.4981, 0.3333, 0.5969], ["C", 0.6674, 0.6701, 0.597], ["C", 0.8313, 0.0001, 0.5971], ["C", 0.6637, 0.166, 0.5952], ["C", 0.8321, 0.5004, 0.5965], ["C", 0.0007, 0.8314, 0.597], ["C", 0.9962, 0.3325, 0.5959], ["Si", 0.1666, 0.6667, 0.5546], ["Si", 0.3314, 0.0, 0.5557], ["Si", 0.1667, 0.1663, 0.5542], ["Si", 0.3338, 0.499, 0.5546], ["Si", 0.5, 0.8334, 0.5549], ["Si", 0.499, 0.3332, 0.5547], ["Si", 0.6669, 0.6676, 0.555], ["Si", 0.8328, 0.9997, 0.5548], ["Si", 0.6661, 0.1663, 0.5539], ["Si", 0.8331, 0.5003, 0.5544], ["Si", 0.0004, 0.8327, 0.5549], ["Si", 0.999, 0.333, 0.5541], ["C", 0.1667, 0.5, 0.5405], ["C", 0.3333, 0.8333, 0.5405], ["C", 0.1667, 1.0, 0.5405], ["C", 0.3333, 0.3333, 0.5405], ["C", 0.5, 0.6667, 0.5405], ["C", 0.5, 0.1667, 0.5405], ["C", 0.6667, 0.5, 0.5405], ["C", 0.8333, 0.8333, 0.5405], ["C", 0.6667, 1.0, 0.5405], ["C", 0.8333, 0.3333, 0.5405], ["C", 0.0, 0.6667, 0.5405], ["C", 0.0, 0.1667, 0.5405], ["Si", 0.1667, 0.5, 0.4983], ["Si", 0.3333, 0.8333, 0.4983], ["Si", 0.1667, 1.0, 0.4983], ["Si", 0.3333, 0.3333, 0.4983], ["Si", 0.5, 0.6667, 0.4983], ["Si", 0.5, 0.1667, 0.4983], ["Si", 0.6667, 0.5, 0.4983], ["Si", 0.8333, 0.8333, 0.4983], ["Si", 0.6667, 1.0, 0.4983], ["Si", 0.8333, 0.3333, 0.4983], ["Si", 0.0, 0.6667, 0.4983], ["Si", 0.0, 0.1667, 0.4983], ["C", 0.1667, 0.6667, 0.4843], ["C", 0.3333, 0.0, 0.4843], ["C", 0.1667, 0.1667, 0.4843], ["C", 0.3333, 0.5, 0.4843], ["C", 0.5, 0.8333, 0.4843], ["C", 0.5, 0.3333, 0.4843], ["C", 0.6667, 0.6667, 0.4843], ["C", 0.8333, 0.0, 0.4843], ["C", 0.6667, 0.1667, 0.4843], ["C", 0.8333, 0.5, 0.4843], ["C", 0.0, 0.8333, 0.4843], ["C", 0.0, 0.3333, 0.4843], ["Si", 0.1667, 0.6667, 0.4422], ["Si", 0.3333, 0.0, 0.4422], ["Si", 0.1667, 0.1667, 0.4422], ["Si", 0.3333, 0.5, 0.4422], ["Si", 0.5, 0.8333, 0.4422], ["Si", 0.5, 0.3333, 0.4422], ["Si", 0.6667, 0.6667, 0.4422], ["Si", 0.8333, 0.0, 0.4422], ["Si", 0.6667, 0.1667, 0.4422], ["Si", 0.8333, 0.5, 0.4422], ["Si", 0.0, 0.8333, 0.4422], ["Si", 0.0, 0.3333, 0.4422], ["C", 1.0, 0.5, 0.4283], ["C", 0.1667, 0.8333, 0.4283], ["C", 0.0, 0.0, 0.4283], ["C", 0.1667, 0.3333, 0.4283], ["C", 0.3333, 0.6667, 0.4283], ["C", 0.3333, 0.1667, 0.4283], ["C", 0.5, 0.5, 0.4283], ["C", 0.6667, 0.8333, 0.4283], ["C", 0.5, 1.0, 0.4283], ["C", 0.6667, 0.3333, 0.4283], ["C", 0.8333, 0.6667, 0.4283], ["C", 0.8333, 0.1667, 0.4283], ["Si", 1.0, 0.5, 0.3861], ["Si", 0.1667, 0.8333, 0.3861], ["Si", 0.0, 0.0, 0.3861], ["Si", 0.1667, 0.3333, 0.3861], ["Si", 0.3333, 0.6667, 0.3861], ["Si", 0.3333, 0.1667, 0.3861], ["Si", 0.5, 0.5, 0.3861], ["Si", 0.6667, 0.8333, 0.3861], ["Si", 0.5, 1.0, 0.3861], ["Si", 0.6667, 0.3333, 0.3861], ["Si", 0.8333, 0.6667, 0.3861], ["Si", 0.8333, 0.1667, 0.3861], ["C", 0.1667, 0.6667, 0.3721], ["C", 0.3333, 0.0, 0.3721], ["C", 0.1667, 0.1667, 0.3721], ["C", 0.3333, 0.5, 0.3721], ["C", 0.5, 0.8333, 0.3721], ["C", 0.5, 0.3333, 0.3721], ["C", 0.6667, 0.6667, 0.3721], ["C", 0.8333, 0.0, 0.3721], ["C", 0.6667, 0.1667, 0.3721], ["C", 0.8333, 0.5, 0.3721], ["C", 0.0, 0.8333, 0.3721], ["C", 0.0, 0.3333, 0.3721], ["H", 0.1667, 0.6667, 0.3483], ["H", 0.3333, 0.0, 0.3483], ["H", 0.1667, 0.1667, 0.3483], ["H", 0.3333, 0.5, 0.3483], ["H", 0.5, 0.8333, 0.3483], ["H", 0.5, 0.3333, 0.3483], ["H", 0.6667, 0.6667, 0.3483], ["H", 0.8333, 0.0, 0.3483], ["H", 0.6667, 0.1667, 0.3483], ["H", 0.8333, 0.5, 0.3483], ["H", 0.0, 0.8333, 0.3483], ["H", 0.0, 0.3333, 0.3483], ["Si", 0.0014, 0.5003, 0.0013], ["Si", 0.167, 0.8318, 0.0024], ["Si", 0.0126, 0.0046, 0.9991], ["Si", 0.1677, 0.3364, 0.0026], ["Si", 0.3373, 0.6692, 0.0034], ["Si", 0.3374, 0.1659, 0.0024], ["Si", 0.4944, 0.4964, 0.9991], ["Si", 0.6697, 0.8332, 0.9985], ["Si", 0.4993, 0.9985, 0.9967], ["Si", 0.6665, 0.3351, 0.9981], ["Si", 0.8339, 0.667, 0.9981], ["Si", 0.8356, 0.1682, 0.9982], ["C", 0.1675, 0.6662, 0.0161], ["C", 0.3348, 0.9979, 0.0144], ["C", 0.1711, 0.1702, 0.0149], ["C", 0.3349, 0.5015, 0.0154], ["C", 0.5056, 0.8367, 0.0135], ["C", 0.5028, 0.335, 0.0137], ["C", 0.6648, 0.6642, 0.0123], ["C", 0.8394, 0.0018, 0.0114], ["C", 0.6673, 0.1673, 0.0115], ["C", 0.8335, 0.4995, 0.0129], ["C", 0.0009, 0.8341, 0.0138], ["C", 0.9986, 0.3325, 0.0141], ["Si", 0.1664, 0.6665, 0.0572], ["Si", 0.3339, 0.9992, 0.0563], ["Si", 0.1669, 0.1667, 0.0566], ["Si", 0.3342, 0.5004, 0.0569], ["Si", 0.5016, 0.8346, 0.0558], ["Si", 0.5011, 0.3342, 0.056], ["Si", 0.6658, 0.6658, 0.0552], ["Si", 0.8346, 0.0003, 0.0551], ["Si", 0.6666, 0.1667, 0.0549], ["Si", 0.8328, 0.4995, 0.0555], ["Si", 0.9997, 0.8335, 0.0559], ["Si", 0.9989, 0.3328, 0.0563], ["C", 0.1667, 0.5, 0.07], ["C", 0.3333, 0.8333, 0.07], ["C", 0.1667, 1.0, 0.07], ["C", 0.3333, 0.3333, 0.07], ["C", 0.5, 0.6667, 0.07], ["C", 0.5, 0.1667, 0.07], ["C", 0.6667, 0.5, 0.07], ["C", 0.8333, 0.8333, 0.07], ["C", 0.6667, 1.0, 0.07], ["C", 0.8333, 0.3333, 0.07], ["C", 0.0, 0.6667, 0.07], ["C", 0.0, 0.1667, 0.07], ["Si", 0.1667, 0.5, 0.1122], ["Si", 0.3333, 0.8333, 0.1122], ["Si", 0.1667, 1.0, 0.1122], ["Si", 0.3333, 0.3333, 0.1122], ["Si", 0.5, 0.6667, 0.1122], ["Si", 0.5, 0.1667, 0.1122], ["Si", 0.6667, 0.5, 0.1122], ["Si", 0.8333, 0.8333, 0.1122], ["Si", 0.6667, 1.0, 0.1122], ["Si", 0.8333, 0.3333, 0.1122], ["Si", 0.0, 0.6667, 0.1122], ["Si", 0.0, 0.1667, 0.1122], ["C", 0.1667, 0.6667, 0.1262], ["C", 0.3333, 0.0, 0.1262], ["C", 0.1667, 0.1667, 0.1262], ["C", 0.3333, 0.5, 0.1262], ["C", 0.5, 0.8333, 0.1262], ["C", 0.5, 0.3333, 0.1262], ["C", 0.6667, 0.6667, 0.1262], ["C", 0.8333, 0.0, 0.1262], ["C", 0.6667, 0.1667, 0.1262], ["C", 0.8333, 0.5, 0.1262], ["C", 0.0, 0.8333, 0.1262], ["C", 0.0, 0.3333, 0.1262], ["Si", 0.1667, 0.6667, 0.1683], ["Si", 0.3333, 0.0, 0.1683], ["Si", 0.1667, 0.1667, 0.1683], ["Si", 0.3333, 0.5, 0.1683], ["Si", 0.5, 0.8333, 0.1683], ["Si", 0.5, 0.3333, 0.1683], ["Si", 0.6667, 0.6667, 0.1683], ["Si", 0.8333, 0.0, 0.1683], ["Si", 0.6667, 0.1667, 0.1683], ["Si", 0.8333, 0.5, 0.1683], ["Si", 0.0, 0.8333, 0.1683], ["Si", 0.0, 0.3333, 0.1683], ["C", 1.0, 0.5, 0.1822], ["C", 0.1667, 0.8333, 0.1822], ["C", 0.0, 0.0, 0.1822], ["C", 0.1667, 0.3333, 0.1822], ["C", 0.3333, 0.6667, 0.1822], ["C", 0.3333, 0.1667, 0.1822], ["C", 0.5, 0.5, 0.1822], ["C", 0.6667, 0.8333, 0.1822], ["C", 0.5, 1.0, 0.1822], ["C", 0.6667, 0.3333, 0.1822], ["C", 0.8333, 0.6667, 0.1822], ["C", 0.8333, 0.1667, 0.1822], ["Si", 1.0, 0.5, 0.2244], ["Si", 0.1667, 0.8333, 0.2244], ["Si", 0.0, 0.0, 0.2244], ["Si", 0.1667, 0.3333, 0.2244], ["Si", 0.3333, 0.6667, 0.2244], ["Si", 0.3333, 0.1667, 0.2244], ["Si", 0.5, 0.5, 0.2244], ["Si", 0.6667, 0.8333, 0.2244], ["Si", 0.5, 1.0, 0.2244], ["Si", 0.6667, 0.3333, 0.2244], ["Si", 0.8333, 0.6667, 0.2244], ["Si", 0.8333, 0.1667, 0.2244], ["C", 0.1667, 0.6667, 0.2384], ["C", 0.3333, 0.0, 0.2384], ["C", 0.1667, 0.1667, 0.2384], ["C", 0.3333, 0.5, 0.2384], ["C", 0.5, 0.8333, 0.2384], ["C", 0.5, 0.3333, 0.2384], ["C", 0.6667, 0.6667, 0.2384], ["C", 0.8333, 0.0, 0.2384], ["C", 0.6667, 0.1667, 0.2384], ["C", 0.8333, 0.5, 0.2384], ["C", 0.0, 0.8333, 0.2384], ["C", 0.0, 0.3333, 0.2384], ["H", 0.1667, 0.6667, 0.2623], ["H", 0.3333, 0.0, 0.2623], ["H", 0.1667, 0.1667, 0.2623], ["H", 0.3333, 0.5, 0.2623], ["H", 0.5, 0.8333, 0.2623], ["H", 0.5, 0.3333, 0.2623], ["H", 0.6667, 0.6667, 0.2623], ["H", 0.8333, 0.0, 0.2623], ["H", 0.6667, 0.1667, 0.2623], ["H", 0.8333, 0.5, 0.2623], ["H", 0.0, 0.8333, 0.2623], ["H", 0.0, 0.3333, 0.2623], ["O", 0.1441, 0.002, 0.8394], ["Si", 0.6489, 0.8216, 0.6843], ["Si", 0.6542, 0.3412, 0.9254], ["Si", 0.2107, 0.1029, 0.9427], ["Nd", 0.0004, 0.8799, 0.6851], ["Nd", 0.9545, 0.4553, 0.7397], ["O", 0.6724, 0.8343, 0.9623], ["Nd", 0.6942, 0.2701, 0.8582], ["O", 0.1638, 0.8056, 0.9652], ["O", 0.8192, 0.2099, 0.739], ["O", 0.3442, 0.5799, 0.8083], ["Si", 0.0784, 0.6306, 0.6704], ["O", 0.4711, 0.448, 0.8803], ["O", 0.9107, 0.2837, 0.8503], ["O", 0.5865, 0.3455, 0.7822], ["O", 0.8091, 0.1754, 0.6462], ["O", 0.1946, 0.6883, 0.9189], ["O", 0.3, 0.914, 0.8622], ["O", 0.5361, 0.0102, 0.7376], ["O", 0.1712, 0.3475, 0.9664], ["Si", 0.5771, 0.4435, 0.7543], ["O", 0.4559, 0.4732, 0.9625], ["O", 0.3113, 0.1475, 0.7828], ["O", 0.1909, 0.6033, 0.6917], ["O", 0.0127, 0.7558, 0.8735], ["O", 0.3334, 0.6468, 0.6456], ["O", 0.5216, 0.0289, 0.6472], ["O", 0.3022, 0.5144, 0.9197], ["O", 0.8418, 0.6681, 0.6473], ["O", 0.3183, 0.2092, 0.6488], ["Nd", 0.2021, 0.221, 0.7448], ["O", 0.8795, 0.9114, 0.9174], ["O", 0.8799, 0.9071, 0.8282], ["Nd", 0.4369, 0.964, 0.9103], ["O", 0.8393, 0.6701, 0.9628], ["O", 0.5164, 0.2226, 0.9059], ["Nd", 0.4535, 0.8535, 0.8368], ["O", 0.1197, 0.391, 0.7577], ["O", 0.8286, 0.6449, 0.8117], ["O", 0.0052, 0.0002, 0.6456], ["O", 0.7507, 0.7593, 0.6958], ["O", 0.4814, 0.7109, 0.6946], ["O", 0.5026, 0.0568, 0.7955], ["Si", 0.6656, 0.1747, 0.6586], ["Si", 0.4625, 0.1962, 0.7978], ["Si", 0.0391, 0.008, 0.8126], ["O", 0.028, 0.5208, 0.9643], ["O", 0.9643, 0.6207, 0.6954], ["Si", 0.3314, 0.591, 0.6791], ["O", 0.3932, 0.7328, 0.8814], ["O", 0.8489, 0.1809, 0.9616], ["O", 0.1215, 0.488, 0.8779], ["O", 0.7249, 0.4993, 0.7357], ["O", 0.6185, 0.7276, 0.8175], ["O", 0.6151, 0.6998, 0.9118], ["Si", 0.4956, 0.6596, 0.7907], ["O", 0.4393, 0.354, 0.7332], ["O", 0.1119, 0.738, 0.8216], ["Si", 0.0335, 0.3079, 0.8743], ["O", 0.4827, 0.2287, 0.8338], ["O", 0.1375, 0.3093, 0.6446], ["Si", 0.8233, 0.1705, 0.9261], ["O", 0.5233, 0.509, 0.6475], ["Si", 0.177, 0.6646, 0.9547], ["Si", 0.1358, 0.8467, 0.8503], ["Si", 0.3054, 0.4058, 0.9434], ["Nd", 0.6811, 0.515, 0.6829], ["Si", 0.6208, 0.5773, 0.8907], ["O", 0.1243, 0.9453, 0.7312], ["O", 0.2827, 0.8676, 0.7651], ["Si", 0.9695, 0.6357, 0.8], ["O", 0.9686, 0.2272, 0.9064], ["O", 0.0605, 0.0193, 0.9628], ["Nd", 0.9801, 0.7772, 0.9222], ["O", 0.3208, 0.669, 0.9669], ["O", 0.5478, 0.5756, 0.7688], ["O", 0.4978, 0.8161, 0.7802], ["O", 0.1412, 0.1557, 0.695], ["O", 0.0514, 0.9107, 0.7866], ["O", 0.6609, 0.8417, 0.6484], ["O", 0.6569, 0.3429, 0.9612], ["Si", 0.7667, 0.7354, 0.8301], ["O", 0.2145, 0.0015, 0.9166], ["O", 0.7693, 0.2849, 0.9151], ["Si", 0.6881, 0.0984, 0.7192], ["Si", 0.2254, 0.2691, 0.6687], ["O", 0.6656, 0.3208, 0.6459], ["Si", 0.7188, 0.8578, 0.9274], ["Si", 0.1295, 0.8674, 0.7607], ["O", 0.0646, 0.1566, 0.7994], ["Si", 0.4554, 0.9373, 0.7677], ["O", 0.489, 0.9925, 0.9611], ["O", 0.5893, 0.0407, 0.8661], ["O", 0.7267, 0.6661, 0.8632], ["O", 0.0171, 0.6893, 0.7649], ["O", 0.7092, 0.5007, 0.909], ["O", 0.3412, 0.1598, 0.9662], ["Nd", 0.3161, 0.2093, 0.8722], ["O", 0.0053, 0.5015, 0.6462], ["O", 0.6967, 0.0006, 0.9185], ["O", 0.146, 0.7889, 0.6512], ["O", 0.1472, 0.2704, 0.8597], ["Nd", 0.1052, 0.3868, 0.8073], ["O", 0.9403, 0.4728, 0.7972], ["O", 0.7062, 0.9777, 0.7006], ["Si", 0.258, 0.6019, 0.8972], ["O", 0.6637, 0.1969, 0.6939], ["O", 0.2564, 0.255, 0.9247], ["O", 0.3071, 0.4304, 0.6861]]}, "definitions": "The barrier for holes is the channel's valence edge less the insulator's, and that for electrons is the insulator's conduction edge less the channel's. By our own rule, the glass's valence edge passes over one filled level for every 20 anions, which in oxides usually puts it 0.2 to 0.7 eV under the highest, and with nitrogen can put it further. Its conduction edge passes over up to as many empty levels that are spread over fewer than ten atoms.", "run_times": ["r²SCAN and HSE06 on the channel's crystal in our DFT code (8 atoms): 8 s on 16 vCPUs (Intel Xeon).", "melt, quench and vibrations of the glass with PET-MAD, 6 runs (114 atoms): 889 to 2,690 s each on 4 vCPUs (AMD EPYC, Intel Xeon).", "r²SCAN relaxation of the glass in our DFT code, 6 runs (114 atoms): 213 to 522 s each on 16 vCPUs (AMD EPYC, Intel Xeon).", "levels of the glass in our DFT code, once with HSE06 and twice with dielectric-dependent PBE0, 6 runs (114 atoms): 243 to 444 s each on 16 vCPUs (AMD EPYC, Intel Xeon).", "melt and quench of the insulator on the channel with PET-MAD, 10 runs (277 atoms): 1,425 to 2,249 s each on 16 vCPUs (AMD EPYC).", "r²SCAN relaxation of the stack in our DFT code, 10 runs (373 atoms): 254 to 602 s each on 16 vCPUs (Intel Xeon)."]}